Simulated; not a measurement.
{"formula": "C2H8Br3CdN", "space_group": "P2_1/c", "property": "refractive index and optical absorption", "method": {"name": "r²SCAN+rVV10 by independent particles, moved to HSE06's gap, without excitons, local fields, phonons or spin–orbit coupling", "program": "dft", "known_error": "In our tests on 54 crystals with direct gaps over 1.2 eV, it missed the refractive index measured below the gap by 3% on average, while Abbe numbers were about a quarter too high, and absorption near the edge was often only half the measured."}, "notes": ["Local fields would lower the index and the absorption most for light polarised perpendicular to its chains.", "The onsets rest on HSE06's gap, which is too narrow in such halides, and leave out excitons, which lower a real edge and so take back part of that error. In our tests on five, that gap lay from 1.5 eV under the measured edge of absorption to 0.3 above it.", "The remaining notes are on the crystal's structure and ground state.", "The gap in r²SCAN+rVV10 is typically 20 to 30% too narrow, by our tests."], "caution": "Some of these results are doubtful; see the notes after them.", "values": {"refractive_index_at_long_wavelengths": 1.78, "electronic_permittivity": 3.18, "refractive_index_at_589_nm": 1.82, "refractive_index_at_589_nm_by_polarisation": {"perpendicular to the bc plane": 1.8, "along b": 1.82, "along c": 1.84}, "birefringence_at_long_wavelengths": 0.042, "birefringence_at_589_nm": 0.046, "abbe_number": 31, "onset_of_direct_absorption_at_1_per_μm_eV": 5.01, "onset_above_band_gap_eV": 0.34, "onset_of_direct_absorption_at_10_per_μm_eV": 5.24, "direct_absorption_at_589_nm_per_μm": 0, "efficiency_of_an_ideal_solar_cell_0.5_μm_thick_by_direct_absorption_percent": 0.0}, "structure": {"cell": {"a": 8.781, "b": 13.456, "c": 6.969, "beta": 97.89}, "sites": [["N", "4e", 0.2169, 0.0587, 0.1856], ["H", "4e", 0.1164, 0.0752, 0.0975], ["H", "4e", 0.1714, 0.1547, 0.4078], ["H", "4e", 0.1049, 0.0304, 0.4272], ["H", "4e", 0.2382, 0.5156, 0.6679], ["H", "4e", 0.3054, 0.057, 0.4806], ["H", "4e", 0.3198, 0.1962, 0.1414], ["H", "4e", 0.3517, 0.1016, 0.9713], ["H", "4e", 0.4506, 0.0974, 0.2131], ["Cd", "4e", 0.2127, 0.7442, 0.0268], ["C", "4e", 0.1983, 0.0766, 0.3912], ["C", "4e", 0.3442, 0.1178, 0.1226], ["Br", "4e", 0.0092, 0.1679, 0.7749], ["Br", "4e", 0.2104, 0.5919, 0.288], ["Br", "4e", 0.4192, 0.657, 0.8137]], "relaxed_in": "r²SCAN+rVV10", "starting_structure": "a calculated one from the Materials Project"}, "ground_state": {"method": "r²SCAN+rVV10", "program": "dft", "energy_above_hull_meV_per_atom": 58, "magnetic_order": "none"}, "notes_on_the_results": {"notes": ["Every transition is moved up by 0.66 eV, which makes the least direct gap 4.67 eV, as in HSE06. That is also its band gap.", "The transition across r²SCAN+rVV10's least direct gap, at Γ, is forbidden or nearly so: its Kane energy 2|p|²/m is under 0.01 eV. The first transition at that point whose mean Kane energy is 1 eV or more lies 0.34 eV higher.", "Direct absorption that is under 1 per μm, but can still matter in a thick piece, begins at the least direct gap of 4.67 eV.", "Some polarisation reaches 1 per μm at 4.98 eV, and at 5.22 eV all of them do, a spread of 0.24 eV. The first polarisation lies along b and the last perpendicular to the ab plane, 90° apart.", "Up to 12 eV, the mean ε₂, smoothed by 0.1 eV, has peaks of 2.1 at 5.8 eV, 4.0 at 7.3 eV and 3.6 at 8.8 eV.", "Spin–orbit coupling, which is left out, narrows the band gap by 0.06 eV, and may move the onsets by as much."]}, "run_times": {"this_property": ["HSE06 single point with band energies (60 atoms, 8 k-points, bands at 4 k-points): 37 s on 32 vCPUs (AMD EPYC).", "r²SCAN+rVV10 single point with independent-particle optics (60 atoms, 24 k-points, 299 bands, k·p interpolation between the k-points): 63 s on 16 vCPUs (AMD EPYC).", "r²SCAN+rVV10 single point with independent-particle optics (60 atoms, 24 k-points, 1 k-point for the optics, 102 empty bands): 34 s on 16 vCPUs (AMD EPYC).", "Together these used 46 vCPU-minutes."]}}